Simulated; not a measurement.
{"formula": "SrAg2SnSe4", "space_group": "I222", "property": "Mössbauer parameters", "of": {"nucleus": "119Sn"}, "method": {"name": "r²SCAN+rVV10", "program": "dft", "known_error": "In our tests its isomer shifts missed 27 measured ones by 0.12 mm/s on average, and its splittings were typically a quarter off, and too large for tin(II)."}, "notes": ["The parameters are for atoms at rest. Velocities are for the γ ray of 23.87 keV. The splitting has the sign of eQVzz, for the excited level's tabulated quadrupole moment Q of −132 mb (Stone, IAEA, INDC(NDS)-0833, 2021).", "The isomer shift is against CaSnO₃ or SnO₂, from the density at the nucleus by a straight line that is fitted to the measured shifts of 27 sites. How well it ranks similar crystals hasn't been tested.", "Spin–orbit coupling is left out, which can move the gradients at and beside Sn. In our tests it moved some heavy elements' by next to nothing, and Bi's in Bi₂Se₃ by over half.", "The remaining notes are on the crystal's structure and ground state.", "r²SCAN+rVV10 puts Cu's and Ag's filled d levels too high, so such a compound's gap is typically 0.6 to 1.1 eV too narrow, and can close."], "values": {"sites": {"Sn": {"isomer_shift_mm_per_s": 1.61, "quadrupole_splitting_mm_per_s": -0.1, "Vzz_1e21_V_per_m2": 1.14, "asymmetry": 0.7, "Vzz_axis": "along c"}}}, "structure": {"cell": {"a": 7.175, "b": 7.374, "c": 8.004}, "sites": [["Ag", "4i", 0, 0, 0.316], ["Sr", "2b", 0.5, 0, 0], ["Sn", "2d", 0, 0.5, 0], ["Se", "8k", 0.2046, 0.2999, 0.1806]], "relaxed_in": "r²SCAN+rVV10", "starting_structure": "a calculated one, made by putting other elements into a structure from the Materials Project or the Crystallography Open Database and relaxing it with the learned potential PET-OMat"}, "ground_state": {"method": "r²SCAN+rVV10", "program": "dft", "energy_above_hull_meV_per_atom": 10, "magnetic_order": "none"}, "notes_on_the_results": {"notes": ["By Löwdin's projections, Sn's valence shell holds 1.24 s and 2.08 p electrons, of which the p orbital along the axis of Vzz holds 0.69 electrons, and the two across it 0.69 each on average. These counts move charge from anions to cations, so they compare only between sites with like neighbours, and to about 0.03 electron. In our tests an imbalance of under 0.2 electron followed the gradient poorly. In a few test crystals an s electron was worth about +3.6 mm/s of shift, and a p electron −0.4."]}, "run_times": {"this_property": ["r²SCAN+rVV10 single point with electric field gradients (8 atoms, 192 k-points): 21 s on 4 vCPUs (AMD EPYC).", "r²SCAN+rVV10 single point (8 atoms, 192 k-points): 32 s on 4 vCPUs (AMD EPYC).", "Together these used 3.5 vCPU-minutes."]}}